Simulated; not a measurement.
{"formula": "Sc5Ni2Te2", "space_group": "Pnma", "property": "Bader charges", "method": {"name": "r²SCAN, with Bader's analysis of the density", "program": "our DFT code", "known_error": "In our tests on over 100 crystals, our DFT code's and VASP's mean charges of an element differed by 0.01 e in the median, and by about 0.3 e at most, in perchlorates, where our DFT code's match a calculation with all the electrons."}, "notes": ["Sites are numbered by element in the order of the structure's list, and are given only where an element's atoms differ by 0.05 e or more.", "A Bader charge is not an oxidation state: in a salt it's usually smaller, and in an alloy it also counts how the atoms share the space.", "Our own script averages the atoms' charges, and gives any maximum of the density on a bond between two like atoms of a non-metal or metalloid to those atoms.", "Electrons between the atoms, as in an electride, count as an atom's unless the density has a maximum there.", "The values leave out spin–orbit coupling."], "values": {"mean_charges_e": {"Sc": 1.38, "Ni": -1.88, "Te": -1.56}, "charges_of_unlike_sites_e": {"Sc1": 1.45, "Sc2": 1.43, "Sc3": 1.29, "Sc4": 1.21, "Sc5": 1.49, "Te1": -1.64, "Te2": -1.48}, "mean_basin_volumes_Å3": {"Sc": 13.2, "Ni": 23.7, "Te": 37.5}}, "structure": {"cell": {"a": 17.889, "b": 3.962, "c": 10.636}, "sites": [["Sc", "4c", 0.0192, 0.25, 0.1771], ["Sc", "4c", 0.1332, 0.25, 0.803], ["Sc", "4c", 0.2263, 0.25, 0.4793], ["Sc", "4c", 0.349, 0.25, 0.7843], ["Sc", "4c", 0.4281, 0.25, 0.0581], ["Ni", "4c", 0.0068, 0.25, 0.6744], ["Ni", "4c", 0.0844, 0.25, 0.3968], ["Te", "4c", 0.2676, 0.25, 0.1912], ["Te", "4c", 0.393, 0.25, 0.5096]], "relaxed_in": "r²SCAN", "starting_structure": "a calculated one from the Materials Project"}, "ground_state": {"method": "r²SCAN", "program": "our DFT code", "energy_above_hull_meV_per_atom": 0, "magnetic_order": "none"}, "run_times": {"this_property": ["Our DFT code, r²SCAN single point with Bader charges (36 atoms, 144 k-points): 1.8 min on 16 vCPUs (AMD EPYC)."]}}